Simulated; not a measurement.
{"formula": "Sr2AlHO3", "space_group": "I4mm", "property": "orbital make-up of the electronic states", "method": {"name": "r²SCAN, with Löwdin's projections of the states", "program": "our DFT code", "known_error": "In our tests on 61 crystals, our DFT code and VASP agreed within 0.05 eV on a centre and 1 point on a share nine times in ten, but another choice of orbitals often changes a share by 10 to 60% of itself, and typically moves a centre by 0.1 eV, or by 0.3 for an early metal's d and 0.7 for a metal's p."}, "notes": ["Our DFT code projects the states on free atoms' orbitals, made orthogonal by Löwdin's method, and our own script averages over energy, so counts and shares are approximate.", "A shell's centre is the mean energy of the middle 80% of its filled states, over all its element's atoms, and its marks are the means around their 10% and 90% points. Its count includes its share of the bonds, so a formally empty shell has one too.", "What a shell has below the lowest energy that is counted, as in the 2s bands of N, O and F, is left out, so its count can be short.", "Energies are from the valence-band top, and states are counted down to −12 eV. A shell may have gaps between its marks, so its centre is a mean and needn't be a level. Weight in a distant band can pull a mark far out, and the centre too.", "The shares of the highest filled and the lowest empty state are means over any states that are degenerate with them. Those within 0.3 eV can differ, since a flatter band nearby can outweigh that state.", "The rest of the states lies in shells that aren't named, such as most elements' outer s, or in no orbital, as between the atoms. Most metals' empty p shells aren't projected on, so their neighbours' counts and shares take in part of that weight.", "The empty d shell of Sr is projected on for the shares, and not for the counts.", "The d shell of Sr is wide enough to take in part of the neighbours' states, so its weight in the filled states can be too high.", "The remaining notes are on the crystal's structure and ground state.", "The gap in r²SCAN is typically 20 to 30% too narrow, by our tests."], "values": {"filled_shells": {"Al 3p": {"electrons_per_atom": 0.7, "centre_eV": -3.78, "lower_mark_eV": -5.3, "upper_mark_eV": -2.3}, "O 2p": {"electrons_per_atom": 5.3, "centre_eV": -2.23, "lower_mark_eV": -4.6, "upper_mark_eV": -0.9}, "H 1s": {"electrons_per_atom": 1.5, "centre_eV": -1.81, "lower_mark_eV": -3.5, "upper_mark_eV": -0.8}}, "shares_within_0.3_eV_of_the_valence_band_top_percent": {"O 2p": 96, "Sr 4d": 3, "the rest": 1}, "shares_within_0.3_eV_of_the_conduction_band_bottom_percent": {"Sr 4d": 69, "O 2p": 7, "Al 3p": 1, "the rest": 22}, "shares_of_the_highest_filled_state_percent": {"O 2p": 97, "Sr 4d": 3, "the rest": 1}, "shares_of_the_lowest_empty_state_percent": {"Sr 4d": 65, "O 2p": 9, "Al 3p": 1, "the rest": 25}}, "structure": {"cell": {"a": 3.754, "c": 12.841}, "sites": [["Sr", "2a", 0, 0, 0], ["Sr", "2a", 0, 0, 0.2744], ["Al", "2a", 0, 0, 0.621], ["O", "2a", 0, 0, 0.4766], ["O", "4b", 0, 0.5, 0.1426], ["H", "2a", 0, 0, 0.8062]], "relaxed_in": "r²SCAN", "starting_structure": "a calculated one, made by putting other elements into a structure from the Materials Project or the Crystallography Open Database and relaxing it with the learned potential PET-OMat"}, "ground_state": {"method": "r²SCAN", "program": "our DFT code", "energy_above_hull_meV_per_atom": 20, "magnetic_order": "none"}, "run_times": {"this_property": ["Our DFT code, r²SCAN single point with density of states, 2 runs (7 atoms, 7×7×7 k-mesh, 15×15×15 k-mesh for the density of states): 15 to 20 s each on 16 vCPUs (Intel Xeon).", "Of these, the runs added for the analysis of the shells (methods run: r²SCAN) used 5.3 vCPU-minutes.", "Of these, the runs added for the analysis of the band edges (methods run: r²SCAN) used 4.0 vCPU-minutes.", "A calculation may also rest on runs that weren't added for it."]}}